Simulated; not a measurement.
{"formula": "BaPt2Al9", "space_group": "I4_1/amd", "property": "electric field gradients and quadrupole couplings", "method": {"name": "r²SCAN", "program": "dft", "known_error": "These runs use's own PAW data, which differ from the ground state's."}, "notes": ["The gradients are for atoms at rest. Vzz is the tensor's principal value of largest size. A coupling is the size of eQVzz/h, for the isotope's tabulated quadrupole moment Q (Stone, IAEA, INDC(NDS)-0833, 2021). A site's number counts its element's sites in the structure's order.", "Spin–orbit coupling is left out, which can move the gradients at and beside Pt. In our tests it moved some heavy elements' by next to nothing, and Bi's in Bi₂Se₃ by over half.", "We haven't compared a gradient at Pt with measurement, so the known error doesn't cover it."], "caution": "Some of these results are doubtful; see the notes after them.", "values": {"sites": {"Ba": {"Vzz_1e21_V_per_m2": -1.55, "asymmetry": 0.0, "isotope": "137Ba", "quadrupole_coupling_size_MHz": 8.85, "highest_NQR_line_MHz": 4.42}, "Pt": {"Vzz_1e21_V_per_m2": 7.7, "asymmetry": 0.87, "Vzz_axis": "at 63° to its shortest bond (to Al)"}, "Al1": {"Vzz_1e21_V_per_m2": 0.14, "asymmetry": 0.0, "isotope": "27Al", "quadrupole_coupling_size_MHz": 0.49, "highest_NQR_line_MHz": 0.147}, "Al2": {"Vzz_1e21_V_per_m2": 1.15, "asymmetry": 0.93, "isotope": "27Al", "quadrupole_coupling_size_MHz": 4.08, "highest_NQR_line_MHz": 1.09}}}, "structure": {"origin_choice": 2, "cell": {"a": 10.737, "c": 7.376}, "sites": [["Ba", "4a", 0, 0.75, 0.125], ["Pt", "8d", 0, 0, 0.5], ["Al", "4b", 0, 0.25, 0.375], ["Al", "32i", 0.1234, 0.0472, 0.1887]], "relaxed_in": "r²SCAN", "starting_structure": "a calculated one from the Alexandria database"}, "ground_state": {"method": "r²SCAN", "program": "dft", "energy_above_hull_meV_per_atom": 57, "magnetic_order": "none"}, "notes_on_the_results": {"notes": ["By Löwdin's projections in the DFT code, Pt's d orbitals hold 8.99 electrons, and dxy + dx²−y² − (dxz + dyz)/2 − dz² is −0.07, with z along the axis of Vzz. These counts move charge from anions to cations, so they compare only between sites with like neighbours, and to about 0.03 electron. A positive imbalance makes Vzz more positive, but uneven p orbitals, which aren't counted, often outweigh it.", "The gradient at Pt is what is left of large parts that cancel.", "At Ba, Al1 and Al2, a coarser mesh of k-points may change the gradient by up to a quarter, or by 0.04 × 10²¹ V/m² where it is small.", "Where the asymmetry is near 1, Vzz's sign and axis say little."]}, "run_times": {"this_property": ["r²SCAN single point with electric field gradients (24 atoms, 500 k-points): 51 s on 4 vCPUs (Intel Xeon).", "r²SCAN single point with electric field gradients on a coarser k-mesh as a check (24 atoms, 256 k-points): 70 s on 4 vCPUs (Intel Xeon).", "r²SCAN single point (24 atoms, 256 k-points): 15 s on 16 vCPUs (AMD EPYC).", "Together these used 12 vCPU-minutes."]}}